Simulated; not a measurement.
{"layers_of": "SiH", "formula": "SiH", "series": "Only the coverage changes.", "face": "Ir(211)", "about": "Part of a network of reactions for the thermal atomic layer deposition of Ir on itself. The slab was cut from the crystal at rev-vdW-DF2's lattice (a = 3.859 Å), and is 8.5 Å thick, with its lowest 50% of atoms held. It has (111) terraces three atoms wide, between (100) steps. In rev-vdW-DF2's tests of this slab with Cl, CO and an adatom, a finer k-mesh than the energies' moved an energy of adsorption by up to 0.008 eV (0.4%), a wider cell (where the site was the same) by 0.009 eV (0.5%), and more held layers by 0.02 eV (1.2%), where the percentages are of those energies' mean size.", "method": "Plane-wave PAW DFT in our DFT code. rev-vdW-DF2 made the structures and vibrations, from starts that learned potentials proposed, and r²SCAN+rVV10, optB88-vdW and RPBE are single points on those structures. optB88-vdW is close kin to rev-vdW-DF2, so their agreement shows little. RPBE has no dispersion, so it binds large fragments too weakly, to the slab and to each other. A star marks what is adsorbed. Energies are electronic, with no zero-point energy unless they say so. PET-MAD ran with D3 dispersion. The slab is Ir72, with its lowest 36 atoms held, in a cell of 1.09 nm² by 25 Å, with a dipole correction. Its k-mesh is 2×2 shifted for structures and 3×3 shifted for energies, which are extrapolated from a Gaussian smearing of 0.2 eV. Each energy had a search for lower electronic states. rev-vdW-DF2's also tested for a magnet, and the other methods have spin only where it found one. Each layer is the lowest that was found with every copy whole and touching the slab, and with no atom of the slab over about 1.8 Å from its site. It has to repeat with the cell, so an order that doesn't fit is missed. Copies may not come within bonding distance, of about 1.25 single bonds, except by metal, Si or B atoms, or as bare P. Nothing here tests a layer against breaking up, or against a compound of the film.", "known_errors": ["Against 9 binding energies of H, O and small molecules on Ru, Rh and Ir, derived from measurements, the mean absolute error was 0.33 eV (29% of the mean size) in rev-vdW-DF2, 0.49 (43%) in r²SCAN+rVV10, 0.33 (29%) in optB88-vdW and 0.29 (25%) in RPBE. In rev-vdW-DF2, all of them were too strong. RPBE's error is mostly that of NH₃ and two alkanes, which it binds too weakly or not at all. In rev-vdW-DF2, 7 differences between them of over 0.2 eV (0.61 on average) were 25% off, and 100% had the right sign. So rev-vdW-DF2 missed our pass mark (0.2 eV and 25%, with differences under 50% off and 85% right in sign). Trends between faces are barely tested. No measured case had a halogen, a precursor or a large ligand, or was on Mo or a compound.", "Against the 7 densest layers seen in vacuum on Ru and Rh, the mean absolute error was 0.10 of a layer (17% of the mean size) in rev-vdW-DF2, 0.14 (23%) in r²SCAN+rVV10, 0.10 (17%) in optB88-vdW and 0.08 (14%) in RPBE. Ours end where one more molecule binds by under 30 kT, partly at assumed temperatures, and Cl's and Br's were 56% and 31% too dense in rev-vdW-DF2, though slow sticking may limit the measured ones. Against 2 measured falls of binding with coverage on Ru, the mean absolute error was 0.18 eV (41% of the mean size) in rev-vdW-DF2, 0.15 (34%) in r²SCAN+rVV10, 0.18 (40%) in optB88-vdW and 0.07 (16%) in RPBE. So rev-vdW-DF2 met our pass mark (20% in the layers, and 0.2 eV and 50% in the falls). No measured case was of a large ligand, or on Mo or a compound.", "For 42 random fragments and faces, a search twice as long from another seed differed by 0.010 eV a copy on average over 216 counts (4% of their mean change with coverage), and 0.24 at worst, where no atom of the slab had moved by over 0.8 Å. Where one had, it was 0.037 eV a copy on average over 69 counts (11% of their mean change with coverage), and 0.23 at worst.", "In 54 random cases with no spin in the narrower cells, VASP's r²SCAN+rVV10 gave the changes in a copy's mean energy with coverage within 0.011 eV of this program's on average (2.4% of their mean size), and 0.05 eV at worst."], "search": "At each count the learned potential PET-MAD began 80 to 96 relaxations, of ordered and random arrangements and of changes to the lowest. Another learned potential also ranked the lowest, with short anneals. DFT relaxed up to 7 of each count, and a lower one may exist.", "reaction": "SiH4(g) → SiH* + 1.5 H2(g)", "how_to_read": "A further copy's energy is the mean for those added since the row before. Structures have z from the clean slab's highest atom. Distances between copies leave out H. Only the last listed copy vibrates, with everything else still, and it needn't be a typical one.", "clean_face_in_rev-vdW-DF2": {"sides_Å": [[10.57, 0.0], [-2.11, 10.35]], "repeats_of_its_smallest_cell": 6, "work_function_eV": 5.53, "highest_atoms_Å": "Ir 5.99 0.87 -2.24; Ir 5.99 9.50 -2.24; Ir 3.88 2.59 -2.25; Ir 8.11 7.77 -2.24; Ir -0.35 6.05 -2.25; Ir 1.77 4.32 -2.24; Ir 0.00 8.63 -1.35; Ir 2.11 6.90 -1.35; Ir 0.00 0.00 -1.35; Ir 4.23 5.18 -1.35; Ir 6.34 3.45 -1.35; Ir 8.45 1.72 -1.35; Ir 2.45 9.48 -0.72; Ir 4.57 7.75 -0.72; Ir 2.45 0.85 -0.72; Ir 6.68 6.03 -0.72; Ir 8.79 4.30 -0.72; Ir 0.34 2.57 -0.72; Ir 4.87 1.65 0.00; Ir 6.98 -0.08 0.00; Ir 2.76 3.38 0.00; Ir 6.98 8.55 0.00; Ir -1.47 6.83 0.00; Ir 0.64 5.10 0.00"}, "layers": [{"copies": 1, "per_nm²": 0.9, "each_further_copy_eV": {"rev-vdW-DF2": -2.87, "r²SCAN+rVV10": -3.22, "optB88-vdW": -2.65, "RPBE": -2.41, "range": "0.81 eV, 29% of their mean size (0.57 eV without RPBE)", "signs": "agree"}, "in_rev-vdW-DF2": {"copies_by_their_bonds": {"Si to 5 Ir": 1}, "bonds_to_the_slab_Å": {"Si–Ir": "2.44 to 2.99"}, "mean_bader_charge_e": 0.89, "work_function_eV": 5.45, "largest_move_of_a_slab_atom_Å": 0.06, "the_last_copy's_wavenumbers_cm-1": "240 247 341 522 540 2117", "structure_Å": "Si 5.02 3.99 0.63; H 5.49 4.56 1.93"}}, {"copies": 4, "per_nm²": 3.7, "each_further_copy_eV": {"rev-vdW-DF2": -2.63, "r²SCAN+rVV10": -2.95, "optB88-vdW": -2.4, "RPBE": -2.15, "range": "0.80 eV, 32% of their mean size (0.55 eV without RPBE)", "signs": "agree"}, "mean_of_all_copies_eV": {"rev-vdW-DF2": -2.69, "r²SCAN+rVV10": -3.02, "optB88-vdW": -2.46, "RPBE": -2.22}, "in_rev-vdW-DF2": {"copies_by_their_bonds": {"Si to 5 Ir": 4}, "bonds_to_the_slab_Å": {"Si–Ir": "2.38 to 2.95"}, "to_the_nearest_other_copy_Å": "2.99", "mean_bader_charge_e": 0.9, "work_function_eV": 5.18, "largest_move_of_a_slab_atom_Å": 0.09, "the_last_copy's_wavenumbers_cm-1": "242 257 346 532 572 2111", "structure_Å": "Si 7.05 2.37 0.64; H 7.61 2.94 1.91; Si 0.71 7.55 0.64; H 1.27 8.11 1.91; Si 3.03 5.66 0.64; H 3.47 6.31 1.91; Si 9.37 0.48 0.64; H 9.81 1.14 1.91"}}, {"copies": 6, "per_nm²": 5.5, "each_further_copy_eV": {"rev-vdW-DF2": -1.89, "r²SCAN+rVV10": -2.08, "optB88-vdW": -1.77, "RPBE": -1.47, "range": "0.61 eV, 34% of their mean size (0.31 eV without RPBE)", "signs": "agree"}, "mean_of_all_copies_eV": {"rev-vdW-DF2": -2.42, "r²SCAN+rVV10": -2.71, "optB88-vdW": -2.23, "RPBE": -1.97}, "in_rev-vdW-DF2": {"copies_by_their_bonds": {"Si to 5 Ir": 4, "Si to 3 Ir": 2}, "bonds_to_the_slab_Å": {"Si–Ir": "2.32 to 2.91"}, "to_the_nearest_other_copy_Å": "2.97 to 4.18", "mean_bader_charge_e": 0.95, "work_function_eV": 4.84, "largest_move_of_a_slab_atom_Å": 0.11, "the_last_copy_is_bonded": "Si to 5 Ir", "the_last_copy's_wavenumbers_cm-1": "239 261 351 537 573 2100", "structure_Å": "Si 5.20 8.52 1.51; H 4.83 8.07 2.90; Si -1.36 9.31 0.65; H -0.79 9.89 1.90; Si 0.97 3.34 1.51; H 0.61 2.90 2.90; Si 7.28 2.25 0.65; H 7.73 2.93 1.90; Si 0.94 7.43 0.65; H 1.39 8.11 1.90; Si 4.98 4.13 0.65; H 5.55 4.71 1.90"}}, {"copies": 8, "per_nm²": 7.3, "each_further_copy_eV": {"rev-vdW-DF2": -1.69, "r²SCAN+rVV10": -1.87, "optB88-vdW": -1.54, "RPBE": -1.25, "range": "0.62 eV, 39% of their mean size (0.33 eV without RPBE)", "signs": "agree"}, "mean_of_all_copies_eV": {"rev-vdW-DF2": -2.24, "r²SCAN+rVV10": -2.5, "optB88-vdW": -2.06, "RPBE": -1.79}, "in_rev-vdW-DF2": {"copies_by_their_bonds": {"Si to 3 Ir": 4, "Si to 5 Ir": 4}, "bonds_to_the_slab_Å": {"Si–Ir": "2.29 to 2.88"}, "to_the_nearest_other_copy_Å": "2.97 to 3.00", "mean_bader_charge_e": 0.96, "work_function_eV": 4.6, "largest_move_of_a_slab_atom_Å": 0.21, "the_last_copy_is_bonded": "Si to 3 Ir", "the_last_copy's_wavenumbers_cm-1": "231 261 414 520 543 2107", "structure_Å": "Si 5.09 8.57 1.51; H 4.71 8.10 2.88; Si 0.98 7.45 0.65; H 1.44 8.13 1.90; Si 5.07 4.27 0.65; H 5.38 4.52 2.09; Si 0.87 3.39 1.51; H 0.48 2.92 2.88; Si -1.27 9.44 0.65; H -0.96 9.70 2.09; Si 7.32 2.27 0.65; H 7.78 2.95 1.90; Si -3.16 6.71 1.55; H -3.49 6.30 2.95; Si 3.18 1.53 1.55; H 2.85 1.13 2.95"}}, {"copies": 10, "per_nm²": 9.1, "each_further_copy_eV": {"rev-vdW-DF2": -1.4, "r²SCAN+rVV10": -1.57, "optB88-vdW": -1.2, "RPBE": -0.97, "range": "0.60 eV, 47% of their mean size (0.37 eV without RPBE)", "signs": "agree"}, "mean_of_all_copies_eV": {"rev-vdW-DF2": -2.07, "r²SCAN+rVV10": -2.31, "optB88-vdW": -1.89, "RPBE": -1.62}, "in_rev-vdW-DF2": {"copies_by_their_bonds": {"Si to 5 Ir": 5, "Si to 3 Ir": 5}, "bonds_to_the_slab_Å": {"Si–Ir": "2.27 to 2.76"}, "to_the_nearest_other_copy_Å": "2.79 to 2.91", "contacts_of_bonding_length_between_copies": {"Si–Si": 8}, "mean_bader_charge_e": 0.95, "work_function_eV": 4.44, "largest_move_of_a_slab_atom_Å": 0.33, "the_last_copy_is_bonded": "Si to 5 Ir", "the_last_copy's_wavenumbers_cm-1": "255 262 297 517 723 2049", "structure_Å": "Si 1.13 7.44 0.72; H 1.47 7.64 2.17; Si 5.02 4.34 0.67; H 5.25 4.62 2.13; Si 5.19 8.34 1.48; H 4.82 7.90 2.86; Si 0.89 3.52 1.58; H 0.55 3.16 3.00; Si 3.06 10.21 1.57; H 2.73 9.82 2.98; Si 7.53 6.65 1.55; H 7.22 6.24 2.95; Si 3.00 1.63 1.54; H 2.65 1.22 2.94; Si 7.25 2.47 0.62; H 7.71 3.02 1.93; Si 9.45 0.75 0.71; H 9.69 1.02 2.17; Si -1.05 9.33 0.68; H -0.77 9.57 2.14"}}, {"copies": 12, "per_nm²": 11.0, "each_further_copy_eV": {"rev-vdW-DF2": -1.0, "r²SCAN+rVV10": -1.2, "optB88-vdW": -0.74, "RPBE": -0.52, "range": "0.68 eV, 79% of their mean size (0.46 eV without RPBE)", "signs": "agree"}, "mean_of_all_copies_eV": {"rev-vdW-DF2": -1.89, "r²SCAN+rVV10": -2.13, "optB88-vdW": -1.7, "RPBE": -1.44}, "in_rev-vdW-DF2": {"copies_by_their_bonds": {"Si to 3 Ir": 6, "Si to 5 Ir": 6}, "bonds_to_the_slab_Å": {"Si–Ir": "2.34 to 2.55"}, "to_the_nearest_other_copy_Å": "2.73", "contacts_of_bonding_length_between_copies": {"Si–Si": 12}, "mean_bader_charge_e": 0.93, "work_function_eV": 4.27, "largest_move_of_a_slab_atom_Å": 0.31, "the_last_copy_is_bonded": "Si to 5 Ir", "the_last_copy's_wavenumbers_cm-1": "259 288 296 533 736 2045", "structure_Å": "Si 5.18 -0.13 1.54; H 4.83 -0.55 2.94; Si 7.29 6.77 1.54; H 6.95 6.35 2.93; Si 3.07 1.61 1.56; H 2.75 1.21 2.96; Si 0.95 3.32 1.54; H 0.61 2.90 2.94; Si 5.19 8.51 1.56; H 4.86 8.11 2.96; Si -1.15 5.06 1.56; H -1.48 4.66 2.96; Si 7.33 2.51 0.69; H 7.54 2.77 2.15; Si -1.12 9.41 0.69; H -0.91 9.68 2.15; Si 5.22 4.23 0.67; H 5.45 4.51 2.13; Si 3.11 5.96 0.69; H 3.32 6.22 2.15; Si 9.45 0.78 0.67; H 9.67 1.06 2.13; Si 0.99 7.69 0.67; H 1.22 7.96 2.13"}}, {"copies": 14, "per_nm²": 12.8, "each_further_copy_eV": {"rev-vdW-DF2": 0.51, "r²SCAN+rVV10": 0.45, "optB88-vdW": 0.72, "RPBE": 0.91, "range": "0.46 eV, 71% of their mean size (0.27 eV without RPBE)", "signs": "agree"}, "mean_of_all_copies_eV": {"rev-vdW-DF2": -1.55, "r²SCAN+rVV10": -1.76, "optB88-vdW": -1.35, "RPBE": -1.1}, "in_rev-vdW-DF2": {"copies_by_their_bonds": {"Si to 5 Ir": 6, "Si to 3 Ir": 6, "Si to 2 Ir": 2}, "bonds_to_the_slab_Å": {"Si–Ir": "2.28 to 2.58"}, "to_the_nearest_other_copy_Å": "2.37 to 2.84", "contacts_of_bonding_length_between_copies": {"Si–Si": 18}, "mean_bader_charge_e": 0.86, "work_function_eV": 4.21, "largest_move_of_a_slab_atom_Å": 0.4, "the_last_copy_is_bonded": "Si to 2 Ir", "the_last_copy's_wavenumbers_cm-1": "286 301 371 547 551 2116", "structure_Å": "Si 9.40 0.72 0.52; H 9.64 1.01 1.99; Si 7.22 2.43 0.69; H 7.36 2.74 2.15; Si 5.17 4.11 0.69; H 5.44 4.31 2.15; Si 3.06 5.90 0.52; H 3.29 6.19 1.99; Si 0.88 7.61 0.68; H 1.02 7.92 2.15; Si -1.17 9.28 0.68; H -0.90 9.49 2.15; Si 8.04 5.53 1.47; H 7.74 5.16 2.89; Si 5.73 7.17 1.54; H 5.56 6.35 2.79; Si 3.77 8.77 1.54; H 3.00 8.45 2.79; Si 3.81 0.36 1.47; H 3.51 -0.02 2.89; Si 1.50 1.99 1.54; H 1.34 1.17 2.79; Si -0.46 3.59 1.54; H -1.23 3.27 2.79; Si 5.94 9.43 2.21; H 6.43 10.02 3.50; Si 1.71 4.26 2.21; H 2.19 4.85 3.50"}}, {"copies": 16, "per_nm²": 14.6, "each_further_copy_eV": {"rev-vdW-DF2": 0.14, "r²SCAN+rVV10": 0.1, "optB88-vdW": 0.36, "RPBE": 0.53, "range": "0.43 eV, 152% of their mean size (0.26 eV without RPBE)", "signs": "agree"}, "mean_of_all_copies_eV": {"rev-vdW-DF2": -1.34, "r²SCAN+rVV10": -1.53, "optB88-vdW": -1.14, "RPBE": -0.9}, "in_rev-vdW-DF2": {"copies_by_their_bonds": {"Si to 3 Ir": 6, "Si to 5 Ir": 6, "Si to 2 Ir": 4}, "bonds_to_the_slab_Å": {"Si–Ir": "2.37 to 2.54"}, "to_the_nearest_other_copy_Å": "2.33 to 2.68", "contacts_of_bonding_length_between_copies": {"Si–Si": 24}, "mean_bader_charge_e": 0.79, "work_function_eV": 4.16, "largest_move_of_a_slab_atom_Å": 0.54, "the_last_copy_is_bonded": "Si to 2 Ir", "the_last_copy's_wavenumbers_cm-1": "251 323 353 527 570 2103", "structure_Å": "Si 7.96 5.31 1.52; H 7.21 5.00 2.78; Si 7.30 2.55 0.56; H 7.29 2.94 2.02; Si 5.72 7.14 1.52; H 5.57 6.34 2.78; Si 3.15 5.93 0.56; H 3.54 6.01 2.01; Si 1.79 4.15 2.26; H 2.36 4.76 3.50; Si 10.03 3.65 1.64; H 9.32 2.78 2.64; Si 3.69 8.83 1.64; H 2.98 7.96 2.64; Si 1.62 10.49 1.52; H 0.87 10.17 2.78; Si 1.50 1.96 1.52; H 1.34 1.16 2.78; Si 9.49 0.76 0.56; H 9.87 0.83 2.01; Si 0.96 7.72 0.56; H 0.95 8.11 2.02; Si 6.01 9.33 2.26; H 6.59 9.94 3.50; Si -0.52 6.03 2.26; H -0.04 6.71 3.50; Si -1.20 9.31 0.65; H -1.01 9.55 2.12; Si 5.14 4.13 0.65; H 5.33 4.37 2.12; Si 5.82 0.85 2.26; H 6.30 1.54 3.50"}}, {"copies": 18, "per_nm²": 16.4, "each_further_copy_eV": {"rev-vdW-DF2": 0.77, "r²SCAN+rVV10": 0.75, "optB88-vdW": 1.02, "RPBE": 1.19, "range": "0.44 eV, 47% of their mean size (0.27 eV without RPBE)", "signs": "agree"}, "mean_of_all_copies_eV": {"rev-vdW-DF2": -1.1, "r²SCAN+rVV10": -1.27, "optB88-vdW": -0.9, "RPBE": -0.67}, "in_rev-vdW-DF2": {"copies_by_their_bonds": {"Si to 2 Ir": 6, "Si to 5 Ir": 6, "Si to 3 Ir": 6}, "bonds_to_the_slab_Å": {"Si–Ir": "2.42 to 2.57"}, "to_the_nearest_other_copy_Å": "2.40 to 2.73", "contacts_of_bonding_length_between_copies": {"Si–Si": 36}, "mean_bader_charge_e": 0.73, "work_function_eV": 4.19, "largest_move_of_a_slab_atom_Å": 0.37, "the_last_copy_is_bonded": "Si to 3 Ir", "the_last_copy's_wavenumbers_cm-1": "262 279 338 662 701 2067", "structure_Å": "Si 1.64 4.16 2.27; H 2.22 4.88 3.45; Si 5.87 0.71 2.26; H 6.45 1.43 3.45; Si 7.98 7.62 2.26; H 8.56 8.33 3.45; Si 3.75 2.44 2.27; H 4.34 3.15 3.45; Si 5.86 9.34 2.27; H 6.45 10.05 3.45; Si -0.47 5.89 2.27; H 0.11 6.60 3.45; Si 3.09 5.94 0.55; H 3.24 6.13 2.03; Si 7.32 2.49 0.55; H 7.47 2.68 2.03; Si -1.14 9.39 0.55; H -0.98 9.58 2.03; Si 9.97 3.58 1.64; H 9.32 2.79 2.74; Si 1.51 10.48 1.64; H 0.87 9.69 2.74; Si 5.74 7.03 1.64; H 5.10 6.24 2.74; Si 5.20 4.22 0.55; H 5.36 4.40 2.03; Si 9.43 0.76 0.55; H 9.59 0.95 2.03; Si 0.98 7.67 0.55; H 1.13 7.86 2.03; Si 3.63 8.76 1.64; H 2.98 7.97 2.74; Si 7.85 5.31 1.64; H 7.21 4.52 2.74; Si 1.51 1.85 1.64; H 0.87 1.07 2.74"}}], "denser_layers": "With 19 copies DFT's relaxations left no such layer: a copy broke up (3 starts). Beyond 16 in the cell further copies bind over 3.5 eV more weakly than a lone one in rev-vdW-DF2, so those rows are forced packings. A real layer may saturate well before that.", "unevenness": "In rev-vdW-DF2 these counts lie above patches of a thinner and a denser layer: 14 (0.38 eV a cell). Either the copies gather into islands, or the cell or the search missed a lower arrangement.", "lower_structures": ["In rev-vdW-DF2, with 16 in the cell, a start in which a copy broke up ended 0.28 eV a cell lower, so that layer is at best metastable.", "In rev-vdW-DF2, with 18 in the cell, a start in which a copy broke up ended 2.67 eV a cell lower, so that layer is at best metastable."], "whether_the_methods_agree_on_further_copies": {"margin_eV": 0.05, "on_each_member's_sign": {"agree": 9, "disagree": 0}, "on_each_pair's_order": {"agree": 36, "disagree": 0}}, "run_times": ["a search for a fragment's layers with the learned potential PET-MAD (116 atoms): 4,738 s on 16 vCPUs (AMD EPYC).", "anneals by molecular dynamics, and relaxations with a learned potential, and not DFT, 10 runs (74 to 110 atoms): 26 to 130 s each on one shared H100.", "relaxations with a learned potential, and not DFT, 10 runs (74 to 110 atoms): 1 to 2 s each on one shared H100.", "rev-vdW-DF2 relaxation of a slab in our DFT code, 40 runs (72 to 110 atoms): 37 to 639 s each on 16 vCPUs (AMD EPYC).", "rev-vdW-DF2 single point on a slab in our DFT code, with a search for lower electronic states, 11 runs (72 to 108 atoms): 23 to 599 s each on 16 vCPUs (AMD EPYC, Intel Xeon).", "r²SCAN+rVV10 single point on a slab in our DFT code, with a search for lower electronic states, 10 runs (72 to 108 atoms): 120 to 290 s each on 16 vCPUs (AMD EPYC).", "optB88-vdW single point on a slab in our DFT code, with a search for lower electronic states, 10 runs (72 to 108 atoms): 45 to 105 s each on 16 vCPUs (AMD EPYC, Intel Xeon).", "RPBE single point on a slab in our DFT code, with a search for lower electronic states, 10 runs (72 to 108 atoms): 37 to 82 s each on 16 vCPUs (AMD EPYC, Intel Xeon).", "rev-vdW-DF2 force constants of an adsorbate by finite differences in our DFT code, 9 runs (74 to 108 atoms): 141 to 317 s each on 16 vCPUs (AMD EPYC)."]}